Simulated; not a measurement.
{"formula": "Hf5In2", "space_group": "C2/m", "property": "relaxed structure and formation energy", "method": {"name": "r²SCAN", "program": "dft", "known_error": "On alloys and other crystals with few anions or none in our tests, it missed measured formation enthalpies by 0.05 eV per atom and volumes by 1.5% on average. Its competing phases and elements may have used any of our builds. Put on one zero, their energies agreed within 0.13 meV per atom in nine of ten, but about one magnetic run in fifty ended in another state."}, "notes": ["A learned potential took the relaxation's first steps, and DFT finished it. No distortion of lower symmetry was looked for, except any that an order of spins or orbitals brings, so the crystal may be unstable against one.", "The values with spin–orbit coupling rest on a further run, with no atom moved. All the others leave it out.", "The hull is built from a list of measured and predicted phases of these elements, in the same method. Most of those were relaxed by a learned potential and then loosely by DFT, which in a few left the potential's cell as it was.", "In our tests the cohesive energies of 22 transition metals missed by 0.4 eV per atom on average, and a compound carries its elements' errors in proportion.", "The states at the Fermi level are averaged over about 0.1 eV.", "A label such as Hf1 counts that element's sites, in the structure's order.", "The formation energy is relative to hcp Hf and tetragonal In.", "Our list of phases has no other structure of this formula, so none was compared."], "values": {"formation_energy_eV_per_atom": -0.151, "energy_above_hull_meV_per_atom": 49, "cohesive_energy_eV_per_atom": 5.38, "band_gap_eV": 0.0, "states_at_fermi_level_per_eV_per_atom": 0.83, "unenhanced_sommerfeld_coefficient_mJ_per_K2_per_mol_of_atoms": 1.96, "density_g_per_cm3": 12.09, "volume_Å3_per_atom": 22.01, "magnetic_order": "none", "formation_energy_with_spin_orbit_eV_per_atom": -0.153, "band_gap_with_spin_orbit_eV": 0.0, "states_at_fermi_level_with_spin_orbit_per_eV_per_atom": 0.85, "dimensions_of_bonding": 3, "is_polar": false, "nearest_neighbours_Å": {"Hf–In": 3.07, "Hf–Hf": 3.08}, "neighbours": {"Hf1": "4 In at 3.08 Å and 8 Hf (2 at 3.16, 4 at 3.18 and 2 at 3.20 Å) [cuboctahedron]", "Hf2": "8 Hf at 3.08 to 3.20 Å and 4 In (2 at 3.16 and 2 at 3.21 Å) [cuboctahedron]", "Hf3": "3 In (2 at 3.07 and 1 at 3.19 Å) and 9 Hf at 3.08 to 3.21 Å [cuboctahedron]", "In": "9 Hf at 3.07 to 3.21 Å and 3 In (2 at 3.16 and 1 at 3.32 Å) [cuboctahedron]"}, "lowest_mixture_of_other_formulas": [{"formula": "Hf3In", "space_group": "I4/mmm", "share_of_atoms": 0.571, "formation_energy_eV_per_atom": -0.185, "structure_is_by_analogy": true}, {"formula": "Hf2In", "space_group": "I4/mmm", "share_of_atoms": 0.429, "formation_energy_eV_per_atom": -0.22, "structure_is_by_analogy": true}], "energy_above_that_mixture_meV_per_atom": 49}, "structure": {"cell": {"a": 13.511, "b": 3.157, "c": 7.745, "beta": 111.16}, "sites": [["Hf", "2a", 0, 0, 0], ["Hf", "4i", 0.145, 0, 0.43], ["Hf", "4i", 0.2813, 0, 0.8467], ["In", "4i", 0.4277, 0, 0.2753]], "relaxed_in": "r²SCAN", "before_relaxation": {"source": "a calculated one from the Alexandria database", "space_group": "C2/m", "cell": {"a": 13.859, "b": 3.134, "c": 7.758, "beta": 112.56}, "sites": [["Hf", "2a", 0, 0, 0], ["Hf", "4i", 0.1464, 0, 0.427], ["Hf", "4i", 0.2811, 0, 0.8465], ["In", "4i", 0.4282, 0, 0.2781]]}}, "notes_on_the_results": {"notes": ["The relaxed crystal is itself among the listed phases, one from Alexandria.", "No lower state came from starting with parallel or opposed spins."]}, "run_times": {"relaxation_and_ground_state": ["The learned potential PET-MAD, first guess at the structure, which DFT may not use (7 atoms): 16 s on 4 vCPUs (AMD EPYC).", "r²SCAN single point, 17 runs (7 atoms): from 12 s (60 k-points, spin-polarised) to 47 s (225 k-points, spin-polarised, light settings) on 4 vCPUs (AMD EPYC), summing to 7.7 min.", "r²SCAN single point, 2 runs (14 atoms, 120 k-points, spin-polarised, light settings): 12 to 14 s each on 16 vCPUs (AMD EPYC).", "r²SCAN relaxation (7 atoms, 288 k-points, 8 steps): 18 s on 16 vCPUs (AMD EPYC).", "r²SCAN single point with band energies (7 atoms, 300 k-points, bands at 386 k-points): 12 s on 16 vCPUs (AMD EPYC).", "r²SCAN single point with density of states (7 atoms, 108 k-points, 864-point k-mesh for the density of states): 13 s on 16 vCPUs (AMD EPYC).", "r²SCAN+SOC single point with density of states (7 atoms, 108 k-points, 864-point k-mesh for the density of states): 29 s on 16 vCPUs (AMD EPYC).", "Together these used 58 vCPU-minutes."]}}